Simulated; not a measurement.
{"material": "Al0.67Sc0.33N with B on 16.7% of the cation sites, as a (0001) film at +3% biaxial strain", "series": ["Wurtzites with 8 B on cation sites, in a cell of 48 formula units, as a film at +3% strain: the host changes", "Al0.67Sc0.33N with n B on cation sites, in a cell of 48 formula units, as a film at +3% strain: the number n changes", "Al0.67Sc0.33N with 8 B on cation sites, in a cell of 48 formula units, as a film: the strain changes", "Al0.67Sc0.33N with 8 X on cation sites, in a cell of 48 formula units, as a film at +3% strain: the element X changes"], "method": "Plane-wave PAW DFT in our DFT code, with static nuclei, in a neutral periodic cell of 48 formula units, Al24Sc16B8N48. Structures were searched with the learned potential PET-MAD, which also proposed the steps, and relaxed on r²SCAN+rVV10's forces at the k-point (¼, ¼, ¼). Values in r²SCAN, PBEsol and LDA are each relaxed again in that functional, on its own lattice, and HSE06's are single points on the r²SCAN+rVV10 structures. Energies, gaps and charges are taken on four k-points that include Γ, after a search for lower electronic states, which also tries spin in the main method, and in the others if the gap is narrow. A gap is between the last filled and the first empty level there, a defect's included. The smooth cutoff is centred at 570 eV, or 510 eV in HSE06. The film is a bulk cell with no surfaces, whose plane is held at this strain from the same composition's stress-free wurtzite phase (positive is tensile). Its height is free. The cations are in one fixed quasi-random arrangement. VASP 6.6.1 repeated the r²SCAN+rVV10 points at (¼, ¼, ¼) and 600 eV. Coordinations are Hoppe's effective ones, with their weighted bond lengths. The layered structure is the wurtzite's own cell, relaxed with each column's mean buckling held at zero, so it needn't be a minimum. Two cells' levels are lined up by the mean electrostatic potential at their N atoms. There is no vibrational, surface or interface energy.", "known_errors": ["The checks against measurements give mean differences, for r²SCAN+rVV10 unless another method is named. Our marks were set beforehand. A value's is in brackets, and changes between compositions or stresses have to be within 50% of their size, with 80% going the right way.", "The lattice constant a, against AlScN and GaScN films: 0.8% off on 13 values (mark 1%); the changes are 31% off; 9 of 9 go the right way. This met our marks.", "The ratio c/a, against AlScN, AlBN, GaScN and ZnMgO films: 0.9% off on 20 values (mark 1.5%); the changes are 33% off; 12 of 12 go the right way. This met our marks.", "The HSE06 gap, against AlScN, AlBN, AlYN and ZnMgO films: 12% off on 13 values (mark 10%); the changes are 39% off; 7 of 8 go the right way. This missed our marks.", "The dopant's share past which rock salt is lower than wurtzite, against where it first appears in films: 33% off on 4 values (mark 25%). This missed our marks. It's 49% against 35 to 40% in AlScN, 37% against 58% in ZnMgO, and 19% against 30% in AlCrN.", "Other dopants weren't checked, nor the effects of vacancies or strain.", "VASP's r²SCAN+rVV10 differs by 1% on 7 energies (of 339 meV per formula unit on average).", "In undoped crystals, on 33 energies (of 350 meV per formula unit on average), the differences from the RPA are 3% for r²SCAN+rVV10, 5% for r²SCAN, 9% for PBEsol, 6% for LDA and 4% for HSE06.", "A doped cell's stress-free phases are searched twice, the second time harder. So a lower form may remain.", "Another quasi-random arrangement of the dopants changed 36 energies between phases by 5% on average, and 27 meV per formula unit at most."], "energy_over_the_wurtzite_phase_meV_per_formula_unit": {"layered hexagonal (held flat)": {"r²SCAN+rVV10": 163.7, "r²SCAN": 166.0, "PBEsol": 154.0, "LDA": 156.7, "HSE06": 170.8, "r²SCAN+rVV10 in VASP": 159.5, "methods_agree_on_the_sign": "yes"}}, "lowest_of_these": {"r²SCAN+rVV10": "wurtzite", "r²SCAN": "wurtzite", "PBEsol": "wurtzite", "LDA": "wurtzite", "HSE06": "wurtzite", "r²SCAN+rVV10 in VASP": "wurtzite"}, "changes": {"from": "Al0.67Sc0.33N with B on 16.7% of the cation sites, as a (0001) film at 0% biaxial strain", "the layered hexagonal (held flat) phase's energy over the wurtzite phase's, in meV per formula unit": {"r²SCAN+rVV10": -43.1, "r²SCAN": -42.5, "PBEsol": -38.6, "LDA": -24.5, "HSE06": -38.9, "methods_agree_on_the_sign": "yes"}, "the wurtzite phase's gap, in eV": {"r²SCAN+rVV10": -0.25, "r²SCAN": -0.22, "PBEsol": -0.33, "LDA": -0.37, "HSE06": -0.25, "methods_agree_on_the_sign": "yes"}, "the wurtzite phase's last filled and first empty levels, in eV": {"HSE06": [0.1, -0.15]}}, "phases": {"wurtzite": {"search": "PET-MAD relaxed 17 starts, of which 16 kept this phase, and r²SCAN+rVV10 refined 1.", "r²SCAN+rVV10": {"a_A": 3.315, "c_A": 4.684, "c_over_a": 1.413, "mean_u": 0.4206, "least_and_most_buckling_of_a_column_A": [-0.08, 0.73], "volume_per_cation_site_A3": 22.28, "by_element": {"Al": {"coordination": 3.9, "bond_A": 1.913, "bader_charge_e": 2.49}, "Sc": {"coordination": 4.3, "bond_A": 2.127, "bader_charge_e": 1.9}, "B": {"coordination": 2.9, "bond_A": 1.507, "bader_charge_e": 2.25}, "N": {"coordination": 2.7, "bond_A": 1.775, "bader_charge_e": -2.26}}, "mean_stress_in_the_plane_GPa": 5.5}, "r²SCAN": {"a_A": 3.317, "c_A": 4.708}, "PBEsol": {"a_A": 3.319, "c_A": 4.643}, "LDA": {"a_A": 3.295, "c_A": 4.586}, "gap_eV": {"r²SCAN+rVV10": 2.28, "r²SCAN": 2.29, "PBEsol": 1.89, "LDA": 1.83, "HSE06": 3.14}}, "layered hexagonal (held flat)": {"r²SCAN+rVV10": {"a_A": 3.315, "c_A": 4.603, "c_over_a": 1.389, "mean_u": 0.5, "least_and_most_buckling_of_a_column_A": [0.0, 0.0], "volume_per_cation_site_A3": 21.9, "by_element": {"Al": {"coordination": 3.8, "bond_A": 1.915, "bader_charge_e": 2.5}, "Sc": {"coordination": 4.5, "bond_A": 2.112, "bader_charge_e": 1.89}, "B": {"coordination": 2.4, "bond_A": 1.419, "bader_charge_e": 2.23}, "N": {"coordination": 2.7, "bond_A": 1.759, "bader_charge_e": -2.25}}, "mean_stress_in_the_plane_GPa": 0.8}, "r²SCAN": {"a_A": 3.317, "c_A": 4.63}, "PBEsol": {"a_A": 3.319, "c_A": 4.551}, "LDA": {"a_A": 3.295, "c_A": 4.49}, "gap_eV": {"r²SCAN+rVV10": 1.76, "r²SCAN": 1.8, "PBEsol": 1.36, "LDA": 1.29, "HSE06": 2.59}, "last_filled_and_first_empty_levels'_shifts_from_the_wurtzite_phase_eV": {"HSE06": [0.5, -0.05]}}}, "r²SCAN+rVV10_structure_of_the_wurtzite_phase": {"cell_A": [[9.944, 0.0, 0.0], [0.0, 11.482, 0.0], [0.0, 0.0, 9.368]], "fractional_positions": {"Al": "0.0027 0.0096 0.0033; 0.1771 0.2434 0.0099; 0.0089 0.1699 0.2602; 0.9960 0.0222 0.5094; 0.0000 0.1830 0.7534; 0.1571 0.9256 0.2555; 0.9830 0.4938 0.5169; 0.0079 0.6585 0.7290; 0.1647 0.9266 0.7536; 0.3434 0.1697 0.2738; 0.5109 0.4118 0.2570; 0.5225 0.2511 0.5040; 0.3359 0.4983 0.0173; 0.4967 0.7479 0.0082; 0.5276 0.9179 0.2670; 0.5239 0.7405 0.5190; 0.5079 0.9104 0.7474; 0.8433 0.2354 0.9993; 0.6810 0.1633 0.2702; 0.8356 0.2658 0.5037; 0.6798 0.1622 0.7264; 0.8433 0.9221 0.2747; 0.6901 0.4862 0.5182; 0.8436 0.9237 0.7327", "Sc": "0.1518 0.4172 0.2260; 0.0072 0.4864 0.9381; 0.1525 0.7536 0.9925; 0.1303 0.7565 0.4853; 0.3427 0.0039 0.9941; 0.5145 0.2564 0.9822; 0.3483 0.9904 0.4869; 0.3281 0.1772 0.7117; 0.5138 0.4245 0.7345; 0.3374 0.6764 0.2483; 0.3266 0.4855 0.4759; 0.3228 0.6592 0.7347; 0.6813 0.9960 0.9934; 0.8299 0.4258 0.2064; 0.8316 0.7460 0.9735; 0.6952 0.6709 0.2641", "B": "0.1034 0.2852 0.5232; 0.1698 0.4196 0.7039; 0.9929 0.6822 0.2148; 0.6855 0.9550 0.5338; 0.7956 0.3779 0.7863; 0.6069 0.5298 0.0157; 0.8023 0.6886 0.5762; 0.6468 0.6970 0.7885", "N": "0.9979 0.0081 0.2112; 0.1774 0.2286 0.2083; 0.0089 0.1904 0.4658; 0.1299 0.3979 0.4494; 0.0078 0.0175 0.7057; 0.1417 0.2843 0.6767; 0.0127 0.1700 0.9516; 0.1835 0.4068 0.9976; 0.9876 0.5532 0.1994; 0.1323 0.7501 0.2320; 0.9428 0.6596 0.5387; 0.1454 0.9308 0.4559; 0.0509 0.4956 0.7112; 0.1556 0.7645 0.7155; 0.9948 0.6628 0.9227; 0.1603 0.9299 0.9602; 0.3476 0.9920 0.2357; 0.5118 0.2483 0.2137; 0.3638 0.1671 0.4740; 0.5229 0.4176 0.4644; 0.3402 0.9854 0.7133; 0.5188 0.2487 0.7131; 0.3326 0.1758 0.9390; 0.5061 0.4474 0.9597; 0.3440 0.4938 0.2330; 0.5202 0.7611 0.2099; 0.3436 0.6776 0.4802; 0.5544 0.9027 0.4731; 0.3055 0.4727 0.6974; 0.5208 0.7370 0.7212; 0.3345 0.6623 0.9836; 0.5106 0.9002 0.9469; 0.6814 0.0008 0.2139; 0.8436 0.2386 0.1998; 0.6835 0.1829 0.4669; 0.8371 0.4194 0.4344; 0.6721 0.9922 0.6898; 0.8369 0.2618 0.7088; 0.6859 0.1627 0.9336; 0.8335 0.3895 0.9401; 0.6451 0.5106 0.1679; 0.8702 0.7605 0.2048; 0.6849 0.6524 0.4861; 0.8246 0.9425 0.4785; 0.7127 0.4603 0.7100; 0.7807 0.7378 0.7243; 0.6413 0.6486 0.9425; 0.8585 0.9202 0.9330"}}, "run_times": ["one phase's search with PET-MAD, and its r²SCAN+rVV10 relaxations in our DFT code, 2 runs (96 atoms): 191 to 359 s each on 8 vCPUs (AMD EPYC).", "one phase's r²SCAN+rVV10 relaxations in our DFT code as a clamped film, with starts and steps from PET-MAD (96 atoms): 133 s on 8 vCPUs (AMD EPYC).", "one route's r²SCAN+rVV10 relaxations and elastic bands in our DFT code, with starts and steps from PET-MAD (96 atoms): 303 s on 8 vCPUs (AMD EPYC).", "r²SCAN+rVV10 single points in our DFT code, with a search for lower electronic states and Bader charges (96 atoms): 364 s on 8 vCPUs (Intel Xeon).", "the phases, bands and saddle relaxed again in r²SCAN, in our DFT code, with steps from PET-MAD (96 atoms): 346 s on 8 vCPUs (Intel Xeon).", "r²SCAN single points in our DFT code, with a search for lower electronic states (96 atoms): 87 s on 8 vCPUs (AMD EPYC).", "the phases, bands and saddle relaxed again in PBEsol, in our DFT code, with steps from PET-MAD (96 atoms): 103 s on 8 vCPUs (AMD EPYC).", "PBEsol single points in our DFT code, with a search for lower electronic states (96 atoms): 44 s on 8 vCPUs (Intel Xeon).", "the phases, bands and saddle relaxed again in LDA, in our DFT code, with steps from PET-MAD (96 atoms): 330 s on 8 vCPUs (Intel Xeon).", "LDA single points in our DFT code, with a search for lower electronic states (96 atoms): 39 s on 8 vCPUs (Intel Xeon).", "HSE06 single points in our DFT code, with a search for lower electronic states (96 atoms): 16 s on one H100."]}